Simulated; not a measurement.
{"formula": "C14H9F5N2O2", "space_group": "P2_1", "property": "relaxed structure and formation energy", "method": {"name": "r²SCAN+rVV10", "program": "dft", "known_error": "On molecular and organic crystals with hydrogen in our tests, none with a Hubbard U, it put 14 formation energies 0.1 eV per atom below their measured enthalpies, and made volumes 5% too small, on average. Its competing phases and elements may have used any of our builds. Put on one zero, their energies agreed within 0.13 meV per atom in nine of ten, but about one magnetic run in fifty ended in another state."}, "notes": ["The hull is built from a list of measured and predicted phases of these elements, in the same method. Most of those were relaxed by a learned potential and then loosely by DFT, which in a few left the potential's cell as it was.", "The formation energy leaves out zero-point energy, which matters with so much hydrogen, and in our tests those of compounds rich in N–H bonds lay 0.06 to 0.19 eV per atom below their measured enthalpies.", "The cohesive energy is relative to free atoms, and not to free molecules.", "An organic compound can lie far above the hull and still keep, since its bonds change only over high barriers.", "The groups are judged by their atoms' distances, and leave out bonds to metals.", "A label such as C1 counts that element's sites, in the structure's order.", "The formation energy is relative to graphite, H₂ molecules, O₂ molecules, N₂ molecules and F₂ molecules.", "Our list of phases has no other structure of this formula, so none was compared.", "In a crystal of molecules, the gap in r²SCAN+rVV10 was typically 35 to 45% narrower than by G₀W₀ in our tests."], "structure": {"cell": {"a": 7.205, "b": 5.932, "c": 14.503, "beta": 92.1}, "sites": [["C", "2a", 0.0691, 0, 0.2271], ["C", "2a", 0.1061, 0.149, 0.299], ["C", "2a", 0.1141, 0.0583, 0.1384], ["C", "2a", 0.1861, 0.3593, 0.285], ["C", "2a", 0.1966, 0.2646, 0.1223], ["C", "2a", 0.2268, 0.5249, 0.3613], ["C", "2a", 0.2319, 0.4115, 0.1949], ["C", "2a", 0.2805, 0.8933, 0.8534], ["C", "2a", 0.2909, 0.892, 0.7581], ["C", "2a", 0.3355, 0.7037, 0.904], ["C", "2a", 0.357, 0.7023, 0.7126], ["C", "2a", 0.3623, 0.7129, 0.6101], ["C", "2a", 0.4011, 0.5142, 0.859], ["C", "2a", 0.4128, 0.5127, 0.7635], ["H", "2a", 0.0287, 0.974, 0.5807], ["H", "2a", 0.1271, 0.6655, 0.4745], ["H", "2a", 0.229, 0.0413, 0.8882], ["H", "2a", 0.2504, 0.0381, 0.7174], ["H", "2a", 0.3265, 0.7031, 0.9784], ["H", "2a", 0.4433, 0.3664, 0.8983], ["H", "2a", 0.4635, 0.363, 0.7297], ["H", "2a", 0.448, 0.9508, 0.4006], ["H", "2a", 0.4813, 0.5827, 0.4975], ["O", "2a", 0.2621, 0.8496, 0.5658], ["O", "2a", 0.3751, 0.6312, 0.3628], ["N", "2a", 0.0987, 0.5495, 0.4241], ["N", "2a", 0.4784, 0.5756, 0.5674], ["F", "2a", 0.0106, 0.3018, 0.7574], ["F", "2a", 0.0634, 0.0816, 0.3835], ["F", "2a", 0.0797, 0.917, 0.0688], ["F", "2a", 0.2418, 0.3191, 0.0369], ["F", "2a", 0.3079, 0.6096, 0.1746]], "relaxed_in": "r²SCAN+rVV10", "before_relaxation": {"source": "a measured one from the Crystallography Open Database", "space_group": "P2_1", "cell": {"a": 7.355, "b": 6.021, "c": 14.751, "beta": 90.57}, "sites": [["C", "2a", 0.0715, 0, 0.2301], ["C", "2a", 0.11, 0.1432, 0.3], ["C", "2a", 0.1136, 0.0582, 0.1426], ["C", "2a", 0.1878, 0.3506, 0.2862], ["C", "2a", 0.194, 0.2614, 0.1265], ["C", "2a", 0.2281, 0.5133, 0.3618], ["C", "2a", 0.2308, 0.4032, 0.1974], ["C", "2a", 0.2802, 0.8845, 0.8513], ["C", "2a", 0.2902, 0.881, 0.7568], ["C", "2a", 0.3346, 0.7001, 0.9006], ["C", "2a", 0.3551, 0.693, 0.7123], ["C", "2a", 0.3601, 0.6985, 0.6113], ["C", "2a", 0.4001, 0.5126, 0.8567], ["C", "2a", 0.4111, 0.5084, 0.7627], ["H", "2a", 0.008, 0.978, 0.581], ["H", "2a", 0.12, 0.639, 0.468], ["H", "2a", 0.235, 0.025, 0.883], ["H", "2a", 0.256, 0.007, 0.7215], ["H", "2a", 0.325, 0.703, 0.974], ["H", "2a", 0.432, 0.38, 0.893], ["H", "2a", 0.457, 0.387, 0.7321], ["H", "2a", 0.46, 0.964, 0.4025], ["H", "2a", 0.474, 0.567, 0.509], ["O", "2a", 0.2609, 0.8311, 0.5682], ["O", "2a", 0.3746, 0.6136, 0.3636], ["N", "2a", 0.099, 0.5406, 0.4235], ["N", "2a", 0.4735, 0.5626, 0.5686], ["F", "2a", 0.0071, 0.3026, 0.7534], ["F", "2a", 0.0709, 0.0749, 0.3848], ["F", "2a", 0.0781, 0.9193, 0.0739], ["F", "2a", 0.2353, 0.3175, 0.041], ["F", "2a", 0.3057, 0.6003, 0.1767]]}}, "values": {"formation_energy_eV_per_atom": -0.482, "energy_above_hull_meV_per_atom": 295, "cohesive_energy_eV_per_atom": 5.13, "band_gap_eV": 4.06, "gap_is_direct": true, "least_direct_gap_eV": 4.06, "density_g_per_cm3": 1.78, "volume_Å3_per_atom": 9.68, "magnetic_order": "none", "covalent_groups_of_non_metals_per_formula_unit": {"C7H2F5NO": 1, "C7H7NO": 1}, "dimensions_of_bonding": 0, "is_polar": true, "nearest_neighbours_Å": {"H–N": 1.01, "C–H": 1.08, "C–O": 1.24, "C–F": 1.33, "C–C": 1.38}, "neighbours": {"C1, C2, C3, C5 and C7": "1 F at 1.33 Å and 2 C at 1.38 to 1.39 Å", "C4 and C11": "3 C at 1.39 to 1.50 Å", "C6 and C12": "1 O at 1.24 to 1.25 Å, 1 N at 1.33 to 1.34 Å and 1 C at 1.49 to 1.50 Å", "C8, C9, C10, C13 and C14": "1 H at 1.08 Å and 2 C at 1.39 to 1.40 Å (C–C–C 120°)", "H1 and H2": "1 N at 1.02 Å, facing 1 O at 1.86 to 1.95 Å (N–H···O 161 to 169°)", "H3, H4, H5, H6 and H7": "1 C at 1.08 Å", "H8 and H9": "1 N at 1.01 to 1.02 Å, facing 1 O at 2.04 to 2.09 Å (N–H···O 157 to 158°)", "O1 and O2": "1 C at 1.24 to 1.25 Å", "N1 and N2": "2 H at 1.01 to 1.02 Å (117 to 120° apart) and 1 C at 1.33 to 1.34 Å", "F1, F2, F3, F4 and F5": "1 C at 1.33 Å"}, "lowest_mixture_of_other_formulas": [{"formula": "NH4(HF)3F", "space_group": "R3c", "share_of_atoms": 0.438, "formation_energy_eV_per_atom": -1.365, "structure_is_from": "the Materials Project"}, {"formula": "C", "share_of_atoms": 0.406}, {"formula": "CO2", "space_group": "Pa-3", "share_of_atoms": 0.094, "formation_energy_eV_per_atom": -1.384, "structure_is_from": "the Materials Project"}, {"formula": "NH4HF2", "space_group": "Pmna", "share_of_atoms": 0.042, "formation_energy_eV_per_atom": -1.183, "structure_is_from": "the Materials Project"}, {"formula": "N2", "space_group": "P4_2/mnm", "share_of_atoms": 0.021, "formation_energy_eV_per_atom": -0.047, "structure_is_from": "the Materials Project"}], "energy_above_that_mixture_meV_per_atom": 295}, "measured": ["Measured at 153 K: a = 7.355 Å, b = 6.021 Å, c = 14.751 Å and β = 90.57° (Reddy et al., Crystal Growth & Design, 2004; COD 4505270). The relaxed volume is 5.2% smaller. In the measured cell, the relaxed fractional coordinates put every atom but H within 0.10 Å of its measured place, and every H within 0.20 Å. A measured place of H is often rough, above all where it was found with X-rays, which hardly see H and put it too near the atom that it is bonded to."], "notes_on_the_results": {"notes": ["DFT reaches this structure both by itself and after a learned potential has taken the relaxation's first steps. No distortion of lower symmetry was looked for, except any that an order of spins or orbitals brings, so the crystal may be unstable against one.", "Its volume ends 5% smaller than in the measured structure from which it began. The calculation leaves out thermal and zero-point expansion.", "The strongest bonds, judged by their lengths, form separate C₇H₂ONF₅ and C₇H₇ON groups, and the shortest contact between those is H–O at 1.86 Å. Between atoms other than H it is F–F at 2.78 Å.", "No moments survive from a start with parallel spins.", "The band gap is direct, at the zone-boundary point k = (0, 0.5, 0). The valence bands are as high at the zone-boundary point k = (0, 0.5, 0.5), to within 0.01 eV. Here k is in the reciprocal axes of the conventional cell."]}, "run_times": {"relaxation_and_ground_state": ["The learned potential PET-MAD, first guess at the structure, which DFT may not use (64 atoms): 49 s on 4 vCPUs (AMD EPYC).", "r²SCAN+rVV10 single point, 2 runs (64 atoms, 18 k-points, spin-polarised): 21 to 22 s each on 16 vCPUs (AMD EPYC).", "r²SCAN+rVV10 relaxation, 4 runs (64 atoms): from 22 s (12 k-points, 6 steps) to 42 s (18 k-points, 10 steps) on 16 vCPUs (AMD EPYC), summing to 2.0 min.", "r²SCAN+rVV10 single point with band energies, 3 runs (64 atoms, 18 k-points): from 19 s (bands at 15 k-points) to 32 s (bands at 44 k-points) on 16 vCPUs (AMD EPYC), summing to 80 s.", "Together these used 68 vCPU-minutes."]}}